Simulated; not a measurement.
{"formula": "Mg3ZnV8O16", "space_group": "C2", "property": "orbital make-up of the electronic states", "method": {"name": "r²SCAN+U (U = 1 eV on V), with Löwdin's projections of the states", "program": "our DFT code", "known_error": "In our tests on eleven compounds of Cr to Ni, VASP's U, which acts on other orbitals than our DFT code's, gave the d states 1 to 9 points more of the valence edge, in one made the lowest empty state another band's, and moved the d states' centre up by up to 0.4 eV and the anion's p down by up to 0.6 in the five where those were compared, while another choice of orbitals often changes a share by 10 to 60% of itself."}, "notes": ["Our DFT code projects the states on free atoms' orbitals, made orthogonal by Löwdin's method, and our own script averages over energy, so counts and shares are approximate.", "A shell's centre is the mean energy of the middle 80% of its filled states, over all its element's atoms, and its marks are the means around their 10% and 90% points. Its count includes its share of the bonds, so a formally empty shell has one too.", "What a shell has below the lowest energy that is counted, as in the 2s bands of N, O and F, is left out, so its count can be short.", "In our tests against measurement (in arXiv:1505.05245 and arXiv:2007.11150), r²SCAN put the d states of Zn and Cd 1.6 to 3.2 eV too high.", "Energies are from the valence-band top, and states are counted down to −12 eV, or −17 for Zn 3d. A shell may have gaps between its marks, so its centre is a mean and needn't be a level. Weight in a distant band can pull a mark far out, and the centre too.", "The U lowers the filled states of the shell that it acts on and raises the empty ones, so these figures depend on its size.", "The shares of the highest filled and the lowest empty state are means over any states that are degenerate with them. Those within 0.3 eV can differ, since a flatter band nearby can outweigh that state.", "The rest of the states lies in shells that aren't named, such as most elements' outer s, or in no orbital, as between the atoms. Most metals' empty p shells aren't projected on, so their neighbours' counts and shares take in part of that weight.", "The remaining notes are on the crystal's structure and ground state.", "In our tests on oxides, the gap in r²SCAN with a U missed measured ones by 0.5 eV on average, and was about as often too wide as too narrow.", "r²SCAN+U can choose the wrong magnetic order, or give one to a crystal that really has none.", "With a U, an order of the d orbitals can distort a crystal far more than it really does."], "caution": "The crystal's structure or ground state is in some doubt; see the notes after the results.", "values": {"filled_shells": {"Zn 3d": {"electrons_per_atom": 9.9, "centre_eV": -5.99, "lower_mark_eV": -6.9, "upper_mark_eV": -3.6}, "V 3d": {"electrons_per_atom": 3.1, "centre_eV": -2.36, "lower_mark_eV": -5.9, "upper_mark_eV": -0.2}, "O 2p": {"electrons_per_atom": 5.1, "centre_eV": -4.41, "lower_mark_eV": -6.2, "upper_mark_eV": -2.7}}, "shares_within_0.3_eV_of_the_valence_band_top_percent": {"V 3d": 77, "O 2p": 20, "the rest": 2}, "shares_within_0.3_eV_of_the_conduction_band_bottom_percent": {"V 3d": 87, "O 2p": 11, "the rest": 2}, "shares_of_the_highest_filled_state_percent": {"V 3d": 75, "O 2p": 23, "the rest": 1}, "shares_of_the_lowest_empty_state_percent": {"V 3d": 88, "O 2p": 10, "the rest": 2}}, "structure": {"cell": {"a": 8.468, "b": 8.34, "c": 8.468, "beta": 90}, "sites": [["Mg", "2a", 0, 0, 0], ["Mg", "4c", 0.2499, 0.2499, 0.749], ["Zn", "2b", 0, 0.4998, 0.5], ["V", "4c", 0.124, 0.1249, 0.3745], ["V", "4c", 0.1238, 0.3755, 0.1258], ["V", "4c", 0.1241, 0.625, 0.874], ["V", "4c", 0.1239, 0.8753, 0.6252], ["O", "4c", 0.1115, 0.8857, 0.3807], ["O", "4c", 0.1118, 0.3854, 0.8806], ["O", "4c", 0.1196, 0.1146, 0.611], ["O", "4c", 0.12, 0.615, 0.1111], ["O", "4c", 0.1307, 0.1357, 0.1385], ["O", "4c", 0.1308, 0.6353, 0.6381], ["O", "4c", 0.1389, 0.3649, 0.3702], ["O", "4c", 0.1388, 0.8648, 0.8693]], "relaxed_in": "r²SCAN+U (U = 1 eV on V)", "starting_structure": "a guess, made by putting other elements into another crystal's structure, and relaxing or resizing it with learned potentials"}, "ground_state": {"method": "r²SCAN+U", "program": "our DFT code", "energy_above_hull_meV_per_atom": 0, "magnetic_order": "antiferromagnetic"}, "notes_on_the_results": {"notes": ["The remaining notes are on the crystal's structure and ground state.", "The crystal's structure is within 0.1 Å of space group C222.", "The crystal's relaxation began in space group P-4m2 with 28 atoms in the primitive cell, and didn't keep that symmetry.", "The electrons with a U may settle in several states, and this is the lowest that a search found in this cell."]}, "run_times": {"this_property": ["Our DFT code, r²SCAN+U single point with density of states (56 atoms, 3×3×3 k-mesh, 7×7×7 k-mesh for the density of states, spin-polarised): 9.2 min on 16 vCPUs (AMD EPYC)."]}}